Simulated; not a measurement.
{"formula": "RuPt2Al4", "space_group": "R-3m", "property": "relaxed structure and formation energy", "method": {"name": "r²SCAN", "program": "our DFT code", "known_error": "On alloys and other crystals with few anions or none in our tests, it missed measured formation enthalpies by 0.05 eV per atom and volumes by 1.5% on average. Its competing phases and elements may have used one too. Put on one zero, their energies agreed within 0.13 meV per atom in nine of ten, but about one magnetic run in fifty ended in another state."}, "notes": ["A learned potential took the relaxation's first steps, and DFT finished it. No distortion of lower symmetry was looked for, except any that an order of spins or orbitals brings, so the crystal may be unstable against one.", "The values with spin–orbit coupling rest on a further run, with no atom moved. All the others leave it out. In our tests on six compounds, our DFT code and VASP differed by 0.01 eV per atom on average in the coupling's effect on the formation energy.", "The hull is built from a list of measured and predicted phases of these elements, in the same method. Most of those were relaxed by a learned potential and then loosely by DFT, which in a few left the potential's cell as it was.", "In our tests the cohesive energies of 22 transition metals missed by 0.4 eV per atom on average, and a compound carries its elements' errors in proportion.", "The states at the Fermi level are averaged over about 0.1 eV.", "A label such as Al1 counts that element's sites, in the structure's order.", "The formation energy is relative to hcp Ru, fcc Pt and fcc Al.", "Our list of phases has no other structure of this formula, so none was compared."], "structure": {"cell": {"a": 4.213, "c": 20.59}, "sites": [["Ru", "3a", 0, 0, 0], ["Pt", "6c", 0, 0, 0.2502], ["Al", "6c", 0, 0, 0.128], ["Al", "6c", 0, 0, 0.378]], "relaxed_in": "r²SCAN", "before_relaxation": {"source": "a guess, made by putting other elements into another crystal's structure, and relaxing or resizing it with learned potentials", "space_group": "R-3m", "cell": {"a": 4.223, "c": 20.545}, "sites": [["Ru", "3a", 0, 0, 0], ["Pt", "6c", 0, 0, 0.2503], ["Al", "6c", 0, 0, 0.1275], ["Al", "6c", 0, 0, 0.3782]]}}, "values": {"formation_energy_eV_per_atom": -1.025, "energy_above_hull_meV_per_atom": 0, "cohesive_energy_eV_per_atom": 5.6, "band_gap_eV": 0.0, "states_at_fermi_level_per_eV_per_atom": 0.24, "unenhanced_sommerfeld_coefficient_mJ_per_K2_per_mol_of_atoms": 0.58, "density_g_per_cm3": 9.43, "volume_Å3_per_atom": 15.07, "magnetic_order": "none", "formation_energy_with_spin_orbit_eV_per_atom": -1.013, "band_gap_with_spin_orbit_eV": 0.0, "states_at_fermi_level_with_spin_orbit_per_eV_per_atom": 0.25, "dimensions_of_bonding": 3, "is_polar": false, "nearest_neighbours_Å": {"Pt–Al": 2.52, "Ru–Al": 2.6}, "neighbours": {"Ru": "8 Al (6 at 2.60 and 2 at 2.63 Å) and 6 Pt at 2.97 Å", "Pt": "8 Al at 2.52 to 2.63 Å and 3 Ru at 2.97 Å", "Al1": "4 Pt (1 at 2.52 and 3 at 2.60 Å), 1 Ru at 2.63 Å and 6 Al (3 at 2.91 and 3 at 2.98 Å)", "Al2": "4 Pt (3 at 2.56 and 1 at 2.63 Å), 3 Ru at 2.60 Å and 6 Al (3 at 2.98 and 3 at 3.05 Å)"}, "lowest_mixture_of_other_formulas": [{"formula": "Pt2Al3", "space_group": "P-3m1", "share_of_atoms": 0.476, "formation_energy_eV_per_atom": -1.083, "structure_is_from": "the Materials Project"}, {"formula": "RuPtAl2", "space_group": "P4/mmm", "share_of_atoms": 0.381, "formation_energy_eV_per_atom": -1.01, "structure_is_from": "OQMD"}, {"formula": "RuAl2", "space_group": "Fddd", "share_of_atoms": 0.143, "formation_energy_eV_per_atom": -0.769, "structure_is_from": "the Materials Project"}], "energy_above_that_mixture_meV_per_atom": -15}, "notes_on_the_results": {"notes": ["The relaxed crystal is itself among the listed phases, one built by analogy with a form of MnPt₂Al₄.", "No lower state came from starting with parallel or opposed spins."]}, "run_times": {"relaxation_and_ground_state": ["The learned potential PET-MAD, first guess at the structure, which DFT may not use (7 atoms): 8 s on 4 vCPUs (AMD EPYC).", "Our DFT code, r²SCAN single point, 8 runs: from 5 s (7 atoms, 338 k-points, light settings) to 14 s (14 atoms, 169 k-points, spin-polarised, light settings) on 4 vCPUs (AMD EPYC), summing to 70 s.", "Our DFT code, r²SCAN single point, 2 runs (14 atoms, 196 k-points, spin-polarised, light settings): 13 to 17 s each on 16 vCPUs (AMD EPYC).", "Our DFT code, r²SCAN relaxation (7 atoms, 392 k-points, 5 steps): 12 s on 4 vCPUs (AMD EPYC).", "Our DFT code, r²SCAN single point with band energies (7 atoms, 500 k-points, bands at 213 k-points): 22 s on 4 vCPUs (AMD EPYC).", "Our DFT code, r²SCAN single point with density of states (7 atoms, 196 k-points, 1,568-point k-mesh for the density of states): 12 s on 4 vCPUs (AMD EPYC).", "Our DFT code, r²SCAN+SOC single point with density of states (7 atoms, 196 k-points, 1,568-point k-mesh for the density of states): 12 s on 16 vCPUs (AMD EPYC).", "Together these used 19 vCPU-minutes."]}}